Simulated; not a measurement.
{"formula": "KCuCdS2", "space_group": "P2/c", "property": "electric field gradients and quadrupole couplings", "method": {"name": "r²SCAN+rVV10", "program": "dft", "known_error": "In our tests on 74 crystals, 83 quadrupole couplings of various elements lay typically 10% from the measured ones, and within 25% four times in five, though small ones can be far off."}, "notes": ["The gradients are for atoms at rest. Vzz is the tensor's principal value of largest size. A coupling is the size of eQVzz/h, for the isotope's tabulated quadrupole moment Q (Stone, IAEA, INDC(NDS)-0833, 2021).", "The remaining notes are on the crystal's structure and ground state.", "r²SCAN+rVV10 puts Cu's and Ag's filled d levels too high, so such a compound's gap is typically 0.6 to 1.1 eV too narrow, and can close."], "values": {"sites": {"K": {"Vzz_1e21_V_per_m2": 1.04, "asymmetry": 0.17, "isotope": "39K", "quadrupole_coupling_size_MHz": 1.52, "highest_NQR_line_MHz": 0.764}, "Cu": {"Vzz_1e21_V_per_m2": -11.3, "asymmetry": 0.12, "Vzz_axis": "towards a neighbouring S", "isotope": "63Cu", "quadrupole_coupling_size_MHz": 60.2, "highest_NQR_line_MHz": 30.2}, "Cd": {"Vzz_1e21_V_per_m2": 6.63, "asymmetry": 0.37}, "S": {"Vzz_1e21_V_per_m2": -2.16, "asymmetry": 0.37, "isotope": "33S", "quadrupole_coupling_size_MHz": 3.63, "highest_NQR_line_MHz": 1.85}}}, "structure": {"cell": {"a": 7.078, "b": 5.045, "c": 6.978, "beta": 104.6}, "sites": [["K", "2e", 0, 0.2771, 0.25], ["Cu", "2b", 0.5, 0.5, 0], ["Cd", "2f", 0.5, 0.9886, 0.25], ["S", "4g", 0.2681, 0.2202, 0.9455]], "relaxed_in": "r²SCAN+rVV10", "starting_structure": "a calculated one from the Alexandria database"}, "ground_state": {"method": "r²SCAN+rVV10", "program": "dft", "energy_above_hull_meV_per_atom": 16, "magnetic_order": "none"}, "notes_on_the_results": {"notes": ["Among the atoms of Cu, Vzz lies along 2 different directions.", "By Löwdin's projections, Cu's d orbitals hold 9.77 electrons, and dxy + dx²−y² − (dxz + dyz)/2 − dz² is +0.18, with z along the axis of Vzz. These counts move charge from anions to cations, so they compare only between sites with like neighbours, and to about 0.03 electron. A positive imbalance makes Vzz more positive, but uneven p orbitals, which aren't counted, often outweigh it."]}, "run_times": {"this_property": ["r²SCAN+rVV10 single point with electric field gradients (10 atoms, 168 k-points): 10 s on 16 vCPUs (Intel Xeon).", "r²SCAN+rVV10 single point (10 atoms, 168 k-points): 10 s on 16 vCPUs (Intel Xeon).", "Together these used 5.3 vCPU-minutes."]}}